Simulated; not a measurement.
{"formula": "Ba4La2RuSbO12", "space_group": "C2/m", "property": "altermagnetism and spin splitting", "method": {"name": "r²SCAN", "program": "dft", "known_error": "Its classing of a given order agreed with a second analysis for all 137 antiferromagnets in our tests, so it is as sure as the calculated order and structure."}, "notes": ["These values belong to the calculated collinear order, which may well not be the real one, and another order would have others.", "The values leave out spin–orbit coupling.", "The remaining notes are on the crystal's structure and ground state.", "The magnetic orders were compared without spin–orbit coupling, which is strong on Ru, and can change which is lowest.", "r²SCAN can choose the wrong magnetic order, or give one to a crystal that really has none."], "caution": "The crystal's structure or ground state is in some doubt; see the notes after the results.", "values": {"is_altermagnet": false, "largest_spin_moment_within_a_sphere_μB": 1.62}, "structure": {"cell": {"a": 10.494, "b": 6.062, "c": 10.58, "beta": 108.97}, "sites": [["Ba", "4i", 0.1222, 0, 0.371], ["Ba", "4i", 0.3707, 0, 0.1155], ["La", "4i", 0.2511, 0, 0.7482], ["Ru", "2a", 0, 0, 0], ["Sb", "2d", 0, 0.5, 0.5], ["O", "4i", 0.0932, 0, 0.8659], ["O", "4i", 0.4212, 0, 0.6479], ["O", "8j", 0.1245, 0.2279, 0.1009], ["O", "8j", 0.131, 0.2678, 0.5952]], "relaxed_in": "r²SCAN", "starting_structure": "a calculated one from the Materials Project"}, "ground_state": {"method": "r²SCAN", "program": "dft", "energy_above_hull_meV_per_atom": 0, "magnetic_order": "antiferromagnetic"}, "notes_on_the_results": {"notes": ["In the calculated order, spins are opposed in 2/3 of the Ru–Ru pairs at 6.06 Å. The real crystal's pattern can be another.", "It isn't an altermagnet, since a translation takes one spin's atoms to the other's, which makes the two spins' bands the same at every k-point. None of the orders that were searched is one.", "The remaining notes are on the crystal's structure and ground state.", "The crystal's relaxation began in space group P-1 with 20 atoms in the primitive cell, and ended within 0.03 Å of the higher symmetry of space group C2/m.", "A non-collinear magnetic order, of which none was calculated, is likely to be lower.", "Without a U, the gap in r²SCAN of a compound with moments on an open d shell can be several times too narrow."]}}